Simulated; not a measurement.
{"formula": "As2Te3", "space_group": "C2/m", "property": "a dopant's or impurity's charge states, levels and formation energy", "of": {"defect": "O on Te's site", "site": ["Te", "4i", 0.2785, 0, 0.3361]}, "series": ["Guests on Te's site in As2Te3 (C2/m)", "O on Te's site in different crystals"], "results": {"r²SCAN+rVV10": {"method": {"name": "r²SCAN+rVV10 supercell at one k-point, searched from several starting structures in PBEsol, corrected for its size, and set against HSE06's band edges, with the energies of the states that are stable or nearly so from a larger supercell of 100 atoms at four k-points", "program": "VASP 6.6.1 for the supercells and the alignment of the band edges, and our DFT code for the host's permittivities, gap in HSE06 and competing phases, with our own scripts for the search, the relaxations and the size correction", "known_error": "As it's run here, against 16 measured levels of s and p elements on a site (12 in Si or Ge), this method was 0.09 eV off on average, or 7% of the gap (34% at worst), where guessing mid-gap is 31% off. That passed our mark. It gave no value for 2 more. For impurities of all sorts it missed our pass mark in Ge, since it lacked over a fifth of the levels and it often mistook the change from one guest to another: 29 levels were 24% of the gap off on average, and mostly too high. The tests of the method as it's run here weren't blind: the calculation, and our rules for which values count, were refined after results on those cases had been seen, though nothing was fitted to them. Formation energies were checked only for 8 interstitial 3d metals in Si, and were 0.43 eV (16%) from measured ones on average, and mostly too low.", "formation_energies": "They are VASP's, all raised by 0.09 eV, which is our DFT code's difference from it on single points at a charge of 0, each with its own elements. That is because VASP's PAW files here are lighter."}, "values": {"host_band_gap_in_HSE06_eV": 0.76, "stable_charges": [0, -2], "further_charges_may_be_stable": true, "transition_levels": [{"charges": "0/-2", "above_valence_band_eV": 0.63, "below_conduction_band_eV": 0.13}], "formation_energy_with_fermi_level_at_valence_band_top_eV": {"0": 1.07, "-2": 2.33}, "formation_energy_with_fermi_level_in_mid_gap_eV": 1.07, "growth_for_these_energies": {"favours_the_defect": "most", "chemical_potentials_from_elements_at_0_K_eV": {"O": -2.17, "Te": -0.01}, "in_equilibrium_with": ["solid As₂O₃ from the Materials Project"]}}, "bader_charges": {"method": "Bader's partition of r²SCAN+rVV10's density in our DFT code, on VASP's structures and spins, in units of e. They are usually much smaller than formal charges.", "by_the_cell's_charge": {"0": {"guest": -1.1, "atom_that_it_replaces": -0.11, "nearest_neighbours": [{"element": "As", "count": 1, "mean_charge": 0.86, "in_the_perfect_crystal": 0.07}]}, "−2": {"guest": -1.11, "atom_that_it_replaces": -0.11, "nearest_neighbours": [{"element": "As", "count": 1, "mean_charge": 0.86, "in_the_perfect_crystal": 0.07}]}}}, "second_code": {"method": "Our DFT code repeated the stable states in r²SCAN+rVV10 as single points on VASP's structures and spins, with its own PAW files and its own energies of the elements. It then searched each for a lower electronic state, with the spin free and the atoms held. The structures, the band edges, any change in a larger supercell and any hydrogen-like estimate are taken from the first calculation, so those aren't checked.", "formation_energy_from_the_elements_in_mid_gap": {"VASP_eV": -1.18, "dft_eV": -1.09, "difference_as_percent": 7.6}, "search_by_charge": {"0": "It found no state more than 0.05 eV lower.", "−2": "It found no state more than 0.05 eV lower."}}}, "HSE06": {"method": {"name": "HSE06 supercell at one k-point, with the atoms relaxed from where r²SCAN+rVV10 left them after a search in PBEsol, and corrected for its size, with r²SCAN+rVV10's changes of energy in a larger supercell of 100 atoms at four k-points", "program": "Our DFT code, after the semilocal runs in VASP 6.6.1, with our own scripts for the search, the relaxations and the size correction", "known_error": "As it's run here, against 18 measured levels of s and p elements on a site (13 in Si or Ge), this method was 0.08 eV off on average, or 9% of the gap (36% at worst), and mostly too high, where guessing mid-gap is 32% off. That passed our mark. For impurities of all sorts it missed our pass mark in Ge, since it lacked over a fifth of the levels and it often mistook the change from one guest to another: 30 levels were 24% of the gap off on average, and mostly too high. The tests of the method as it's run here weren't blind: the calculation, and our rules for which values count, were refined after results on those cases had been seen, though nothing was fitted to them."}, "values": {"host_band_gap_eV": 0.73, "stable_charges": null, "transition_levels": [{"charges": "0/-2", "above_valence_band_eV": null, "below_conduction_band_eV": null}]}}, "DD-RSH-CAM": {"method": {"name": "DD-RSH-CAM supercell at one k-point, with the atoms relaxed from where r²SCAN+rVV10 left them after a search in PBEsol, and corrected for its size, with r²SCAN+rVV10's changes of energy in a larger supercell of 100 atoms at four k-points", "program": "Our DFT code, after the semilocal runs in VASP 6.6.1, with our own scripts for the search, the relaxations and the size correction", "known_error": "As it's run here, against 16 measured levels of s and p elements on a site (13 in Si or Ge), this method was 0.10 eV off on average, or 10% of the gap (42% at worst), and mostly too high, where guessing mid-gap is 31% off. That passed our mark. It gave no value for 2 more. For impurities of all sorts it missed our pass mark in Ge, since it lacked over a fifth of the levels and it often mistook the change from one guest to another: 30 levels were 23% of the gap off on average, and mostly too high. The tests of the method as it's run here weren't blind: the calculation, and our rules for which values count, were refined after results on those cases had been seen, though nothing was fitted to them."}, "values": {"host_band_gap_eV": 0.61, "stable_charges": null, "transition_levels": [{"charges": "0/-2", "above_valence_band_eV": null, "below_conduction_band_eV": null}]}}}, "formation_energy_from_the_elements_in_mid_gap": {"about": "The guest comes from its element at 0 K, and any atom that it replaces returns to its own, so no compound limits their chemical potentials. The Fermi level is in the middle of HSE06's gap, and each method has its own lowest charge there. The elements have r²SCAN's structures and magnetic orders in each method, but for weak moments and moves worth under 0.05 eV, and any change that r²SCAN found in a larger supercell is added in each. Unless it's noted otherwise, the r²SCAN and rev-vdW-DF2 values are VASP's, shifted by our DFT code's difference from it on single points in r²SCAN. The HSE06 value comes from the same code and supercells as its levels, with no dispersion forces. The rev-vdW-DF2 value comes from single points in VASP on r²SCAN's structures and spins, at each charge within 0.5 eV of the lowest in r²SCAN. HSE06's and rev-vdW-DF2's formation energies haven't been checked against measurements.", "r²SCAN+rVV10": {"program": "VASP, shifted towards our DFT code", "charge": 0, "energy_eV": -1.09}, "HSE06": {"no_value": "It isn't settled in this method."}, "rev-vdW-DF2": {"program": "VASP, shifted towards our DFT code", "charge": 0, "energy_eV": -1.13}, "agreement": {"on_the_sign": "they agree", "spread_eV": 0.04, "spread_as_percent_of_the_mean_size": 4}}, "explaining_quantities": {"about": "These are for the first supercell, and the charges that came out stable, except those whose energy is only an estimate. Each functional relaxes from the last one's structure, and stops once it's predicted to gain under 8 meV more (16 in r²SCAN, after its first step), so distances may be a few hundredths of an Å off its own minimum, or still the last one's. One k-point can split bonds that should be equal, by as much as 6% for a soft centre in a narrow gap, and so a splitting of that size doesn't show a real distortion. A guest's move off its site may be false too. Orbitals are Kohn–Sham ones at the supercell's one k-point, which misses the band edges, and count from that functional's own valence-band top with no correction for the cell's charge, so they aren't transition levels. The nearest atoms needn't all be bonded.", "host_band_edges_on_r²SCAN+rVV10's_structure_with_the_mean_potentials_aligned": {"r²SCAN+rVV10": {"valence_band_top_eV": 0.0, "conduction_band_bottom_eV": 0.52}, "HSE06": {"valence_band_top_eV": -0.15, "conduction_band_bottom_eV": 0.61}}, "host_static_permittivity_in_r²SCAN_principal_values": [21.2, 119.8, 139.8], "r²SCAN+rVV10": {"moments_and_shares": "within VASP's atomic spheres", "nearest_atoms_of_the_replaced_atom_Å": {"As": [2.61, 2.92, 2.92]}, "by_charge": {"0": {"nearest_atoms_Å": {"As": [2.66]}, "guest_off_its_site_Å": 0.83, "largest_move_of_a_host_atom_Å": 0.41, "the_cell's_moment_μB": 0, "highest_filled_orbital": {"eV": -0.12, "percent_on_the_guest": 2}, "lowest_empty_orbital": {"percent_on_the_guest": 1}}, "-2": {"nearest_atoms_Å": {"As": [2.75, 2.77]}, "guest_off_its_site_Å": 0.63, "largest_move_of_a_host_atom_Å": 0.87, "the_cell's_moment_μB": 0, "highest_filled_orbital": {"eV": -0.08, "percent_on_the_guest": 2}, "lowest_empty_orbital": {"eV": 0.7, "percent_on_the_guest": 1}}}}, "HSE06": {"moments_and_shares": "Hirshfeld's and Voronoi's, in our DFT code", "nearest_atoms_of_the_replaced_atom_Å": {"As": [2.59, 2.91, 2.91]}, "by_charge": {"0": {"is_settled": false, "nearest_atoms_Å": {"As": [2.66]}, "guest_off_its_site_Å": 0.82, "largest_move_of_a_host_atom_Å": 0.42, "the_cell's_moment_μB": 0, "highest_filled_orbital": {"eV": -0.15, "percent_on_the_guest": 1}, "lowest_empty_orbital": {"eV": 0.91, "percent_on_the_guest": 0}}, "-2": {"is_settled": false, "nearest_atoms_Å": {"As": [2.76, 2.78]}, "guest_off_its_site_Å": 0.64, "largest_move_of_a_host_atom_Å": 0.86, "the_cell's_moment_μB": 0, "highest_filled_orbital": {"eV": -0.13, "percent_on_the_guest": 1}, "lowest_empty_orbital": {"eV": 1.0, "percent_on_the_guest": 1}}}}, "DD-RSH-CAM": {"moments_and_shares": "Hirshfeld's and Voronoi's, in our DFT code", "nearest_atoms_of_the_replaced_atom_Å": {"As": [2.6, 2.92, 2.92]}, "by_charge": {"0": {"is_settled": false, "nearest_atoms_Å": {"As": [2.52, 2.65]}, "guest_off_its_site_Å": 0.84, "largest_move_of_a_host_atom_Å": 0.41, "the_cell's_moment_μB": 0, "highest_filled_orbital": {"eV": -0.15, "percent_on_the_guest": 1}, "lowest_empty_orbital": {"eV": 0.77, "percent_on_the_guest": 0}}, "-2": {"is_settled": false, "nearest_atoms_Å": {"As": [2.76, 2.78]}, "guest_off_its_site_Å": 0.66, "largest_move_of_a_host_atom_Å": 0.86, "the_cell's_moment_μB": 0, "highest_filled_orbital": {"eV": -0.12, "percent_on_the_guest": 1}, "lowest_empty_orbital": {"eV": 0.84, "percent_on_the_guest": 0}}}}}, "structure": {"host": {"relaxed_in": "r²SCAN+rVV10", "relaxed_by": "our DFT code", "cell": {"a": 14.613, "b": 4.022, "c": 9.989, "beta": 94.73}, "sites": [["As", "4i", 0.1175, 0, 0.4386], ["As", "4i", 0.2951, 0, 0.8586], ["Te", "4i", 0.1283, 0, 0.9679], ["Te", "4i", 0.2785, 0, 0.3361], ["Te", "4i", 0.4653, 0, 0.7121]], "starting_structure": "a measured one from the Crystallography Open Database"}, "defect_in_r²SCAN+rVV10": {"supercell_vectors_Å": [[-0.856, 0.0, 9.952], [7.307, -10.054, 0.024], [7.307, 10.054, 0.024]], "the_16_nearest_atoms_from_the_guest_by_charge_Å": {"0": [["As", -1.42, 0.04, 0.95], ["As", -0.16, -1.92, -1.64], ["As", -0.14, 2.05, -1.68], ["Te", -2.83, -1.99, -0.34], ["Te", -2.81, 2.07, -0.35], ["Te", -1.0, 0.05, -3.48], ["Te", 0.66, -3.87, 0.4], ["Te", 0.04, -1.92, 3.53], ["Te", 0.04, 2.02, 3.51], ["Te", 2.46, -1.93, -2.57], ["Te", 0.67, 3.98, 0.39], ["Te", 2.48, 2.05, -2.59], ["As", 2.54, -1.92, 2.83], ["As", 2.54, 2.01, 2.83], ["As", -1.84, -3.96, 1.16], ["As", -1.83, 4.05, 1.15]], "-2": [["As", -1.44, 0.01, 0.9], ["As", -0.18, -2.05, -1.82], ["As", -0.17, 2.07, -1.83], ["As", 2.13, -1.25, 2.21], ["As", 2.13, 1.27, 2.21], ["Te", -2.87, -1.99, -0.44], ["Te", -2.86, 2.01, -0.44], ["Te", -1.07, 0.01, -3.57], ["Te", -0.11, -1.94, 3.37], ["Te", -0.11, 1.96, 3.36], ["Te", 0.56, -3.97, 0.29], ["Te", 0.55, 3.99, 0.28], ["Te", 2.42, -1.99, -2.78], ["Te", 2.42, 2.02, -2.78], ["Te", 4.44, 0.01, -0.52], ["As", -1.96, -4.01, 1.0]]}}}, "notes": {"on all the methods": ["Charges from +2 to −2 were calculated, in a supercell of 50 atoms whose images lie 10.0 Å apart. There, at one mean-value k-point, away from Γ, VASP relaxed 119 defect structures with PBEsol, and then, with r²SCAN+rVV10, the best at each charge that the defect held. A relaxation stops, often at its first step in the second functional, once it is predicted to gain under 4 meV more in the first or 8 meV in the second (16 after its first step), and that gain is counted. One that runs out of steps may have up to 50 meV left. The size correction (after Kumagai and Oba) uses a static permittivity of 21 to 140 by axis. Of the structures in PBEsol, 36 began from random distortions on the reported site, at charges of +2, 0 and −2, and 15 of these came to no usable end. Where PBEsol left other forms near the best there, the lowest few were relaxed in r²SCAN+rVV10 too. Last, four in PBEsol began from the best structure of a nearby charge. That stage, with its finds carried to nearby charges, lowered the first supercell's own state by 0.31 eV at +2, 0.26 eV at +1 and 0.34 eV at −2. Since the first supercell's size can decide between close structures, four more of them, at charges of 0 and −2, were relaxed in r²SCAN+rVV10 in a larger one too. No clearly lower state came of that. Each of three sites of Te had its own search through the charges. The numbers here are for the site Te2, on which the defect costs least in r²SCAN+rVV10, to within 0.1 eV, in mid-gap.", "At a charge of +2, +1 and −2 at least one starting structure didn't settle, or moved atoms too far out for this cell, and is left out.", "The levels on the other sites are only for information, and are from r²SCAN+rVV10's energies in the first supercell, counted from HSE06's valence-band top. On Te1 it costs 0.12 eV more in mid-gap, and has no level in the gap, though that isn't settled. On Te3 it costs 0.17 eV more in mid-gap, and has (0/−2) at 0.62 eV. On Te1 the levels aren't settled, since at a charge of +2 and −2 a rearrangement reached the far half of the cell. Started from the same rearrangement, the perfect supercell gains nothing that matters in PBEsol, so the rearrangement is the defect's own, and reaches too far for this cell. So a lower state on another site may have been missed.", "An electron that might trap itself beside it wasn't sought.", "Only the nearest neighbours are listed, so longer bonds may be left out.", "An element's sites are numbered in the order in which the structure lists them.", "Every value leaves out spin–orbit coupling, which in r²SCAN+rVV10 narrows the host's gap by 0.14 eV (26%).", "The host was relaxed with its symmetry kept. On a coarser k-mesh that both codes took, VASP's gap with the supercell's PAW files differs from our DFT code's in HSE06 by −0.042 eV (−5.5%), and in DD-RSH-CAM by −0.019 eV (−3.1%). The conduction-band bottom is set by our DFT code's gap, so depths below it from VASP's cells would change by as much against VASP's own.", "DD-RSH-CAM's share of exact exchange comes from the electronic permittivity in r²SCAN, and wasn't made self-consistent. Fitted to the screening in the random-phase approximation on r²SCAN's bands, its inverse range is 1.20 Å⁻¹.", "The search can still miss a lower structure. In 91 settled defects of a random sample, twelve further random starting structures at each charge that they held lowered the least energy at some Fermi level by over 0.1 eV in 11, in r²SCAN's first supercell. The median of those falls was 0.4 eV (17% of the gap), and the largest 1.9 eV. Counting unstable charges too, 27 of 424 states fell by over 0.1 eV. This record's values include no such further random structures.", "At a charge of +2, +1 and −2, the stage with random starts replaced the search's earlier state, for a gain of under 0.5 eV. That earlier state may not have gone on to any larger supercell or hybrid, where it could be the lower. ", "To scale any error here, 0.1 eV is 13% of this crystal's gap in HSE06. The tests and other runs of ours that the methods' notes cite mostly used earlier builds of the programs."], "on r²SCAN+rVV10": ["Aligned by the mean electrostatic potential, HSE06's valence-band top lies 0.15 eV below r²SCAN+rVV10's, and its conduction-band bottom 0.09 eV above r²SCAN+rVV10's, whose gap is 0.52 eV with the supercell's settings. Unless it is said below, a deep level stays put while those edges move, so its depth changes by that edge's shift.", "With r²SCAN+rVV10, VASP also relaxed the states that are stable or nearly so in a larger supercell, of 100 atoms whose images lie 14.6 Å apart, and corrected them likewise. That changed their energies by +0.60 eV at +2, +0.04 eV at 0 and +0.33 eV at −2. In that cell they and the perfect crystal were last relaxed with four k-points in place of one, which by itself changed their energies by up to 0.04 eV. The results include those changes, while the structures are the first cell's. Any other charge takes the change of the nearest one that was repeated. Counting from the valence-band top, the first cell alone gave (0/−2) unsettled at 0.49 eV.", "The level (0/−2) is where those two charges cross, but the charge −1 may be stable between them, since its hole might trap itself in so polar a crystal, and no distortion that would trap it was calculated. The charge of 0 may not be stable at all, since the state at a charge of −1 may lie lower. No positive state was found to be stable in the gap (though the crossing (+2/0) lies only 0.30 eV inside the valence band).", "At a charge of −2, it has 3 As at 1.70 to 2.77 Å, where Te had 3 As at 2.64 to 2.94 Å, and lies 0.6 Å off the site, and 2 As atoms have moved 0.9 Å towards the defect's site.", "These further numbers aren't settled. With a calculated band mass of 0.2 free-electron masses, a hydrogen-like model would bind the hole at a charge of −1 by under 0.01 eV.", "O₂ is taken as no richer than at 1000 K and 1 bar, and all else is at 0 K.", "The chemical potentials rest on energies at 0 K in r²SCAN+rVV10, by our DFT code, of the elements, the host and any competing phases, each relaxed within its symmetry and searched for lower magnetic states in small cells. Those phases were picked from lists of known and predicted crystals by earlier calculations and learned potentials' estimates, so one may have been missed. Unmeasured cells that seem to be only the host with a little of the guest weren't counted.", "The formation energy depends only on the difference between the two chemical potentials, and other pairs may give the same."], "on HSE06": ["Our DFT code then relaxed the perfect cell and four of the defect's structures in HSE06, on the same lattice but without dispersion forces. The perfect cell's atoms moved by up to 0.03 Å, which gained 0.08 eV, and the defect's structures were given the same moves beforehand. The valence-band top and the gap of 0.73 eV are HSE06's by our DFT code for the crystal's own cell, whose atoms were relaxed likewise, but on a k-mesh and with its symmetry kept. That narrowed the gap by 0.03 eV.", "At each structure's end our DFT code searched for a lower electronic state, with the net spin free. The atoms were held in that search, so it can miss a state that is lower only once they have moved. For the states that count it found none more than 0.03 eV lower.", "With r²SCAN+rVV10, VASP also relaxed the states that are stable or nearly so in a larger supercell, of 100 atoms whose images lie 14.6 Å apart, and corrected them likewise. That changed their energies by +0.60 eV at +2, +0.04 eV at 0 and +0.33 eV at −2. In that cell they and the perfect crystal were last relaxed with four k-points in place of one, which by itself changed their energies by up to 0.04 eV. HSE06 wasn't run in that cell, and its energies at those charges are given the same changes. Any other charge takes the change of the nearest one that was repeated.", "As the Fermi level rises through the gap, the defect's charge seems to go from 0 to −2. (0/−2) isn't settled: at a charge of −1, its hole might trap itself in so polar a crystal, and no distortion that would trap it was calculated. Whatever that state's energy, the charges 0 and −2 cross 0.63 eV above the valence-band top and 0.10 eV below the conduction-band bottom. The charge of 0 may not be stable at all, since the state at a charge of −1 may lie lower. No positive state was found to be stable in the gap (though the crossing (+2/0) lies only 0.23 eV inside the valence band).", "Counting from the valence-band top, the study from r²SCAN+rVV10's energies, in HSE06's gap of 0.76 eV on r²SCAN's structure, has (0/−2) unsettled at 0.63 eV.", "The defect's own relaxation in HSE06 gained 0.13 eV at +2, 0.04 eV at +1, 0.02 eV at 0 and 0.04 eV at −2."], "on DD-RSH-CAM": ["Our DFT code then relaxed the perfect cell and four of the defect's structures in DD-RSH-CAM, on the same lattice but without dispersion forces. The perfect cell's atoms moved by up to 0.02 Å, which gained 0.02 eV, and the defect's structures were given the same moves beforehand. The valence-band top and the gap of 0.60 eV are DD-RSH-CAM's by our DFT code for the crystal's own cell, whose atoms were relaxed likewise, but on a k-mesh and with its symmetry kept. That hardly changed the gap. DD-RSH-CAM's share of exact exchange falls from 100% at short range to 3% at long range, which is the inverse of the crystal's electronic permittivity, and is half way between at 0.4 Å.", "At each structure's end our DFT code searched for a lower electronic state, with the net spin free. The atoms were held in that search, so it can miss a state that is lower only once they have moved. For the states that count it found none more than 0.03 eV lower.", "With r²SCAN+rVV10, VASP also relaxed the states that are stable or nearly so in a larger supercell, of 100 atoms whose images lie 14.6 Å apart, and corrected them likewise. That changed their energies by +0.60 eV at +2, +0.04 eV at 0 and +0.33 eV at −2. In that cell they and the perfect crystal were last relaxed with four k-points in place of one, which by itself changed their energies by up to 0.04 eV. DD-RSH-CAM wasn't run in that cell, and its energies at those charges are given the same changes. Any other charge takes the change of the nearest one that was repeated.", "As the Fermi level rises through the gap, the defect's charge seems to go from 0 to −2. (0/−2) isn't settled: at a charge of −1, its hole might trap itself in so polar a crystal, and no distortion that would trap it was calculated. Whatever that state's energy, the charges 0 and −2 cross 0.57 eV above the valence-band top and 0.03 eV below the conduction-band bottom. The charge of 0 may not be stable at all, since the state at a charge of −1 may lie lower. No positive state was found to be stable in the gap (though the crossing (+2/0) lies only 0.31 eV inside the valence band).", "Counting from the valence-band top, the study from r²SCAN+rVV10's energies, in HSE06's gap of 0.8 eV, has (0/−2) unsettled at 0.63 eV.", "The defect's own relaxation in DD-RSH-CAM gained 0.09 eV at +2, 0.03 eV at +1, 0.04 eV at 0 and 0.04 eV at −2."]}, "run_times": ["HSE06 single point, with a search for lower states, in our DFT code (50 atoms): 1,056 s on 8 vCPUs (Intel Xeon).", "HSE06 relaxation, with a search for lower states, in our DFT code, 6 runs (50 atoms): 527 to 2,515 s each on 8 vCPUs (AMD EPYC, Intel Xeon).", "HSE06 band edges of the host in our DFT code, 2 runs (10 atoms): 48 to 109 s each on 16 vCPUs (AMD EPYC).", "HSE06 relaxation of the host's own cell in our DFT code (10 atoms): 131 s on 8 vCPUs (Intel Xeon).", "DD-RSH-CAM single point, with a search for lower states, in our DFT code (50 atoms): 1,022 s on 8 vCPUs (Intel Xeon).", "DD-RSH-CAM relaxation, with a search for lower states, in our DFT code, 5 runs (50 atoms): 517 to 3,427 s each on 8 vCPUs (AMD EPYC, Intel Xeon).", "DD-RSH-CAM band edges of the host in our DFT code, 2 runs (10 atoms): 69 to 211 s each on 16 vCPUs (AMD EPYC, Intel Xeon).", "DD-RSH-CAM relaxation of the host's own cell in our DFT code (10 atoms): 118 s on 8 vCPUs (Intel Xeon).", "HSE06 single point of a reference in our DFT code, 2 runs (2 to 3 atoms): 10 to 43 s each on 8 vCPUs (AMD EPYC).", "r²SCAN+rVV10 single point, with a search for lower states, in our DFT code, 3 runs (50 atoms): 61 to 93 s each on 8 vCPUs (AMD EPYC).", "r²SCAN+rVV10 single point of a reference in our DFT code, 2 runs (2 to 3 atoms): 9 to 19 s each on 8 vCPUs (AMD EPYC)."]}